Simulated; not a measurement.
{"formula": "BaMn(BO3)2", "space_group": "R-3", "property": "magnetocrystalline anisotropy and orbital moments", "method": {"name": "r²SCAN with spin–orbit coupling, in the projected form, by second variation", "program": "dft", "known_error": "On insulators with first-row d³ or high-spin d⁵ ions in our tests, it missed the measured anisotropy by up to 0.35 meV per magnetic atom. On eight of those in the DFT code, second variation missed by up to 0.13 meV, which was half of that crystal's measured value, and gave the wrong sign for one with a tiny anisotropy. r²SCAN has no unique form for spins that can tilt. On 60 random magnets with small cells, in the DFT code but with older PAW data and coarser k-meshes, the spin–orbit part in its multicollinear form, which we trust less, differed from the projected form's by a median of 21%, and had the other sign for 6. In the projected form, second variation came within 10% of self-consistent runs for 56 of the 58 of those that had both."}, "notes": ["These values belong to the calculated collinear order, which may well not be the real one, and another order would have others.", "Spin–orbit coupling is added to the collinear state by second variation. In r²SCAN the spin moments within atomic spheres are Mn ±2.54 μB. This calculation leaves out the U, so its moments and gap differ from the ground state's. Without spin–orbit coupling, and on a rough k-mesh, the gap is about 2.5 eV.", "The anisotropy is for 0 K, and includes the dipolar energy. We haven't tested the orbital moments against measurements.", "The remaining notes are on the crystal's structure and ground state.", "In our tests on oxides, the gap in r²SCAN with a U missed measured ones by 0.5 eV on average, and was about as often too wide as too narrow.", "r²SCAN+U can choose the wrong magnetic order, or give one to a crystal that really has none."], "caution": "Some of these results are doubtful; see the notes after them.", "structure": {"cell": {"a": 4.866, "c": 17.244}, "sites": [["Ba", "3a", 0, 0, 0], ["Mn", "3b", 0, 0, 0.5], ["B", "6c", 0, 0, 0.225], ["O", "18f", 0.0217, 0.4296, 0.8975]], "relaxed_in": "r²SCAN+U (U = 1.7 eV on Mn)", "starting_structure": "a calculated one from the Alexandria database"}, "values": {"anisotropy_constant_MJ_per_m3": -0.025, "anisotropy_energy_meV_per_magnetic_atom": -0.018, "easy_plane_at_right_angles_to": "c", "direction_is_clear_of_the_known_error": false, "orbital_moments_μB": {"spins along c": {"Mn": -0.015}, "spins along a": {"Mn": -0.016}}}, "ground_state": {"method": "r²SCAN+U", "program": "dft", "energy_above_hull_meV_per_atom": 21, "magnetic_order": "antiferromagnetic", "kind_of_order_is_decided_in_this_method": false}, "notes_on_the_results": {"notes": ["In the calculated order, spins are parallel out to 4.87 Å, and opposed in all of the Mn–Mn pairs at 6.40 Å and in all at 8.04 Å. The real crystal's pattern can be another.", "The spins come out lying in the plane at right angles to c. Along c they cost 0.0183 meV per magnetic atom more, so K = −0.0249 MJ/m³. K is less than semilocal functionals usually miss by in an insulator, so which direction is easier isn't settled.", "In meV per magnetic atom, the energy along a less that along c is made of +0.0148 from spin–orbit coupling in second variation and −0.0331 from the dipolar fields between the atoms (without a sample's shape). Half the change in each element's spin–orbit energy is Ba −0.0089, Mn +0.0235, B +0.0000, O +0.0008. That splits what two elements cause together equally between them, and would add up to the first part if second order were exact.", "Orbital moments are means over a site's atoms, projected on orthogonalised (Löwdin) atomic orbitals, in second variation, and positive where parallel to the atom's spin.", "The dipolar part is summed over the spin density of the run without spin–orbit coupling. It leaves out each atom's field on itself, taking an atom to be all the points that lie nearest to it. With touching spheres as the atoms, it would be −0.0329 meV per magnetic atom, in place of −0.0331.", "In its projected form, r²SCAN sees the spin density only along the direction that is being tested, so a tilt of the spins away from that direction has no exchange field.", "The finest k-mesh has 392 points, with a smearing of 0.05 eV. The directions are compared by their free energies at that smearing. The PAW data and the cutoff, of 594 eV, are the defaults of the DFT code.", "The remaining notes are on the crystal's structure and ground state.", "The magnetic order is undecided, since the lowest states are too close to rank with confidence.", "The gap depends on the order: in r²SCAN+U and on the same k-points, another state, with a net moment of 3.0 μB per formula unit, has a gap that is 0.08 eV narrower."]}, "run_times": {"this_property": ["r²SCAN single point (20 atoms, 49 k-points, spin-polarised): 10 s on 4 vCPUs (Intel Xeon).", "NumPy and SciPy, dipolar sum over the spin density: 10 s on 4 vCPUs (Intel Xeon).", "r²SCAN single point with force-theorem magnetic anisotropy, continued from the converged state, 2 runs (20 atoms, 49 k-points, spin-polarised): 40 s and 1.9 min (392-point k-mesh for the non-self-consistent bands) on 4 vCPUs (Intel Xeon).", "Together these used 12 vCPU-minutes."]}}